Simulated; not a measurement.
{"formula": "TmCuS2", "space_group": "Pnma", "property": "refractive index and optical absorption", "method": {"name": "r²SCAN by independent particles, moved to HSE06's gap, without excitons, local fields, phonons or spin–orbit coupling", "program": "our DFT code"}, "notes": ["The 4f electrons of Tm are held in the core, so every transition from or to them is missing, and the real crystal can absorb light below these onsets.", "The onsets share the error of HSE06's gap. In our tests on 80 compounds of Cu or Ag, HSE06 missed the measured gap by 0.35 eV on average, and was usually too narrow.", "The remaining notes are on the crystal's structure and ground state.", "Tm is calculated as trivalent, with its 4f electrons held in the core, so their moment and levels are left out. Its PAW file is pslibrary's, regenerated with an added f projector that was set by agreement with VASP.", "Tm's empty 4f level may really lie below the conduction band, and narrow the gap.", "r²SCAN puts Cu's and Ag's filled d levels too high, so such a compound's gap is typically 0.6 to 1.1 eV too narrow, and can close."], "values": {"refractive_index_at_long_wavelengths": 2.57, "electronic_permittivity": 6.62, "refractive_index_at_589_nm": 2.77, "refractive_index_at_589_nm_by_polarisation": {"along a": 2.65, "along b": 2.81, "along c": 2.83}, "birefringence_at_long_wavelengths": 0.118, "birefringence_at_589_nm": 0.173, "abbe_number": 9.7, "onset_of_direct_absorption_at_1_per_μm_eV": 3.01, "onset_above_band_gap_eV": 0.32, "onset_of_direct_absorption_at_10_per_μm_eV": 3.4, "direct_absorption_at_589_nm_per_μm": 0, "efficiency_of_an_ideal_solar_cell_0.5_μm_thick_by_direct_absorption_percent": 4.1}, "structure": {"cell": {"a": 13.209, "b": 3.896, "c": 6.201}, "sites": [["Tm", "4c", 0.1341, 0.25, -0.0004], ["Cu", "4c", 0.455, 0.25, 0.1201], ["S", "4c", 0.2948, 0.25, 0.2607], ["S", "4c", 0.4601, 0.25, 0.7425]], "relaxed_in": "r²SCAN", "starting_structure": "a measured one from the Crystallography Open Database"}, "ground_state": {"method": "r²SCAN", "program": "our DFT code", "energy_above_hull_meV_per_atom": 0, "magnetic_order_without_4f_moments": "none"}, "notes_on_the_results": {"notes": ["Every transition is moved up by 0.74 eV, which makes the least direct gap 2.76 eV, as in HSE06. The band gap in HSE06 is 2.69 eV, and without phonons nothing is absorbed between the two.", "The transition across r²SCAN's least direct gap, at Γ, is forbidden or nearly so: its Kane energy 2|p|²/m is under 0.01 eV. The first transition at that point whose mean Kane energy is 1 eV or more lies 0.70 eV higher.", "Some polarisation reaches 1 per μm at 2.97 eV, and at 3.11 eV all of them do, a spread of 0.13 eV. By axis, it is first reached at 3.11 eV along a, 2.97 eV along b and 3.03 eV along c.", "Up to 10 eV, the mean ε₂, smoothed, has peaks of 8.3 at 3.9 eV, 7.0 at 5.9 eV and 7.5 at 7.6 eV.", "Sunlight (AM1.5G) offers 4.1 mA/cm² above the band gap of 2.69 eV, of which a film 500 nm thick on a mirror, with no reflection at its front, absorbs 1.9 by direct transitions. With only the radiative loss of a perfect absorber with that gap, a film's efficiency would be 4.1%."], "on_the_method": {"known_error": "We have no test with 4f electrons held in the core, and in our tests on 54 other crystals with direct gaps over 1.2 eV, it missed the refractive index measured below the gap by 3% on average."}}, "run_times": {"this_property": ["Our DFT code, HSE06 single point with band energies (16 atoms, 30 k-points, bands at 6 k-points): 2.9 min on 16 vCPUs (AMD EPYC).", "Our DFT code, r²SCAN single point with independent-particle optics, 2 runs (16 atoms, 64 k-points): 35 s (1 k-point for the optics, 46 empty bands) and 12 min (82 empty bands) on 4 vCPUs (AMD EPYC).", "Together these used 99 vCPU-minutes."]}}